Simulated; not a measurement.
{"step": "Ni(EtCp)2* → Ni(EtCp)* + (EtCp)*", "abbreviations": {"EtCp": "ethylcyclopentadienyl, C7H9"}, "face": "NiSi(010)", "about": "Part of a network of reactions for the thermal atomic layer deposition of NiSi on itself. The slab was cut from the crystal at rev-vdW-DF2's lattice (a = 5.156, b = 3.364, c = 5.600 Å), and is 6.7 Å thick, with its lowest 40% of atoms held and Ni and Si outermost. In rev-vdW-DF2 its surface energy is 16% above that of the lowest face that was tried, (111), at chemical potentials midway between those of the film's equilibria with its two neighbouring solids. In rev-vdW-DF2's tests of this slab with Cl, CO and an adatom, a finer k-mesh than the energies' moved an energy of adsorption by up to 0.01 eV (0.9%), a wider cell (where the site was the same) by 0.05 eV (3.9%), and more held layers by 0.03 eV (2.3%), where the percentages are of those energies' mean size. Large adsorbates in the wide cell also shift the top atoms sideways, by up to 0.5 Å, which those tests don't cover. ", "method": "Plane-wave PAW DFT in our DFT code. rev-vdW-DF2 made the structures and vibrations, from starts that learned potentials proposed, and r²SCAN+rVV10, optB88-vdW and RPBE are single points on those structures. optB88-vdW is close kin to rev-vdW-DF2, so their agreement shows little, and RPBE has no dispersion, so it binds large fragments too weakly. A star marks what is adsorbed. Each fragment is alone in its cell on a clean face, where a film that grows is crowded and rough. Energies are electronic, with no zero-point energy unless they say so. The slab is Ni60Si60, with its lowest 48 atoms held, in a cell of 1.73 nm² by 27.5 Å, with a dipole correction. Its k-mesh is 2×2 shifted for structures and 3×3 shifted for energies, which are extrapolated from a Gaussian smearing of 0.2 eV. Each energy had a search for lower electronic states. rev-vdW-DF2's also tested for a magnet, and the other methods have spin only where it found one. Wavenumbers are with the slab held still, so by the reduced mass the stretch of a bond to one of its atoms is too low, by up to about half where that atom is much the lighter. Reactants and products are each at their lowest found, and apart, from runs that aren't among those timed here. For a metal complex that any cycle doses, a whole silane, H2, O2, O3 and N2O, that is only among the forms in which it lands from the gas. Free molecules and solids were relaxed in rev-vdW-DF2 too, in cells and meshes of their own, and each method has one cutoff for them and the slab. Atoms count as bonded within 1.22 times the sum of their covalent radii plus 0.1 Å, and hollows of different stacking aren't told apart.", "search": "The learned potential PET-MAD began 32 scans, and refined the lowest, which it also tried at 24 other places. Another learned potential climbed from 32 copies of the lowest tops. DFT tried 2 of the lowest paths, and a lower one may exist. Moves between sites and conformers are taken to be faster than the step. One calculator jumped between all these structures, which is the likely cause of any warning on its trajectory's energy.", "known_errors": ["Against 15 barriers of small molecules on Ru, Rh, Ir and NiAl, derived from measurements (three are those of functionals that match molecular beams, one of them RPBE), the mean absolute error was 0.41 eV (46% of the mean size) in rev-vdW-DF2, 0.50 (55%) in r²SCAN+rVV10, 0.35 (39%) in optB88-vdW and 0.16 (18%) in RPBE. On average rev-vdW-DF2 put the 7 from the gas 0.56 eV (77%) too low, the 5 splittings on the surface 0.29 eV (31%) too low and the 3 recombinations 0.28 eV (22%) too high. In rev-vdW-DF2, 29 differences between them of over 0.2 eV (0.87 on average) were 58% off, and 86% had the right sign. So rev-vdW-DF2 missed our pass mark (0.2 eV and 25%, with differences under 50% off and 85% right in sign). RPBE met it. Trends between faces are barely tested. No measured case had a halogen, a precursor or a large ligand, or was on Mo or a silicide.", "In all 26 whole reactions that were checked against tabulated enthalpies (of metal halides, carbonyls and RuO₄), all four methods put the way from the gaseous precursor to the film too far uphill, by a mean 1.6 to 1.9 eV a molecule (47% to 57% of the mean size). Their spread doesn't show this error, and how it's shared among the steps is unknown.", "A random 162 steps were searched again on PET-MAD alone, about three times as hard and from another seed. In rev-vdW-DF2 its top was over 0.1 eV lower (about 14% of a typical barrier) in 24, and that much higher in 11. Only 10 of the lower ones were converged saddles that lead to the products, and those were at most 0.5 eV lower.", "As a test of the program alone, VASP made r²SCAN+rVV10 single points on the same structures for 1099 steps of smaller fragments without spin. Its barriers differed from our DFT code's by a mean 0.004 eV (0.6% of their mean size), and by at most 0.03."], "outcome": "The top is a saddle that was converged on DFT's forces, with a negative curvature along its mode. DFT relaxations from its two sides gave the structures before and after it. Those could stop at 0.05 eV/Å, so either may be a shelf and no true minimum. It's the highest point of a path of several stages, not all of which DFT followed. The reactants are still whole on both sides of this saddle, so it only changes how they're bound. ", "top_above_the_reactants_eV": {"rev-vdW-DF2": 1.26, "r²SCAN+rVV10": 1.38, "optB88-vdW": 1.28, "RPBE": 1.54, "range": "0.28 eV, 21% of their mean size (0.12 eV without RPBE)"}, "top_above_the_free_molecule_eV": {"rev-vdW-DF2": -1.13, "r²SCAN+rVV10": -0.99, "optB88-vdW": -1.16, "signs": "differ, but only by RPBE's"}, "reaction_energy_eV": {"rev-vdW-DF2": -2.55, "r²SCAN+rVV10": -2.9, "optB88-vdW": -2.29, "RPBE": -1.6, "range": "1.30 eV, 56% of their mean size (0.61 eV without RPBE)", "signs": "agree"}, "rates": {"about": "By transition-state theory, at kT/h over the highest in free energy of the top and the two sides, with no tunnelling, diffusion or count of equivalent paths. Where two fragments meet, a constant is per site, and is to be multiplied by both coverages. The adsorbate's atoms vibrate harmonically on a rigid slab, with imaginary modes and those under 50 cm⁻¹ raised to that, which understates the entropy of what is loosely bound.", "°C": [200, 300, 400], "forward": {"rev-vdW-DF2_zero_point_change_to_the_top_eV": -0.09, "rev-vdW-DF2_prefactor_over_the_top_at_300_°C_per_s": "5.6e+12", "log10_rate_constant_per_s": {"rev-vdW-DF2": [0.2, 2.4, 4.0], "r²SCAN+rVV10": [-1.0, 1.4, 3.1], "optB88-vdW": [0.0, 2.3, 3.9], "RPBE": [-2.7, 0.0, 1.9], "range": [2.9, 2.4, 2.1], "range_without_RPBE": [1.2, 1.0, 0.9]}}, "backward": {"rev-vdW-DF2_zero_point_change_to_the_top_eV": -0.06, "rev-vdW-DF2_prefactor_over_the_top_at_300_°C_per_s": "3.5e+14", "log10_rate_constant_per_s": {"rev-vdW-DF2": [-25.5, -18.4, -13.5], "r²SCAN+rVV10": [-30.4, -22.5, -17.0], "optB88-vdW": [-22.9, -16.3, -11.7], "RPBE": [-18.3, -12.5, -8.5], "range": [12.1, 10.0, 8.5], "range_without_RPBE": [7.5, 6.2, 5.3]}}, "from_the_gas": {"about": "Of an ideal gas that is trapped at every collision, and then either leaves or takes this step, on 15 sites a nm².", "collisions_per_site_and_s_at_10_Pa": [5200.0, 4700.0, 4300.0], "log10_chance_per_collision": {"rev-vdW-DF2": [0.0, 0.0, 0.0], "r²SCAN+rVV10": [0.0, 0.0, -0.4], "optB88-vdW": [0.0, 0.0, 0.0], "RPBE": [-16.2, -14.7, -13.6], "range": [16.2, 14.7, 13.6], "range_without_RPBE": [0.0, 0.0, 0.4]}}}, "in_rev-vdW-DF2": {"apart": {"Ni(EtCp)2*": "C to 1 Si (×2)", "Ni(EtCp)*": "Ni to 3 Ni and 3 Si; C to 1 Ni (×2); C to 1 Si", "(EtCp)*": "C to 1 Si (×3); C to 1 Ni (×2)"}, "along_the_path": {"before": {"eV_against_the_top_on_the_structures_mesh": -1.27, "parting_Ni1–C10_Å": 2.09, "bonded": "C to 1 Si (×2)"}, "top": {"eV_against_the_top_on_the_structures_mesh": 0.0, "parting_Ni1–C10_Å": 2.08, "bonded": "C to 1 Si (×2)"}, "after": {"eV_against_the_top_on_the_structures_mesh": -1.72, "parting_Ni1–C10_Å": 2.15, "bonded": "Ni to 1 Ni and 1 Si; H to 1 Ni; C to 1 Si (×2)"}}, "at_the_top": {"bonds_to_the_slab_Å": {"C30–Si(s)": [1.92], "C32–Si(s)": [2.06]}, "own_bonds_Å": {"C2–C6": 1.52, "Ni1–C9": 2.14, "C6–C9": 1.5, "Ni1–C10": 2.08, "C9–C10": 1.45, "Ni1–C12": 2.11, "C10–C12": 1.43, "Ni1–C14": 2.11, "C12–C14": 1.42, "Ni1–C16": 2.16, "C9–C16": 1.42, "C14–C16": 1.44, "C18–C22": 1.53, "C22–C25": 1.49, "Ni1–C26": 2.21, "C25–C26": 1.4, "Ni1–C28": 1.87, "C26–C28": 1.46, "C28–C30": 1.51, "C25–C32": 1.47, "C30–C32": 1.55}, "bader_charge_e": -0.96, "bader_charges_e": {"Ni1": 0.52, "C2": 0.03, "C6": 0.05, "C9": -0.07, "C10": -0.13, "C12": -0.11, "C14": -0.11, "C16": -0.1, "C18": 0.03, "C22": 0.04, "C25": -0.0, "C26": -0.17, "C28": -0.2, "C30": -0.61, "C32": -0.45}, "work_function_eV": {"clean": 5.02, "with_it": 4.17}, "largest_move_of_a_slab_atom_Å": 0.27, "wavenumbers_cm-1": "66i 42 54 60 65 68 87 96 103 127 150 176 193 209 223 240 250 268 278 318 334 356 415 426 471 559 565 580 612 618 650 731 752 760 768 769 777 791 815 826 864 865 880 919 927 969 971 976 1006 1010 1026 1037 1040 1046 1051 1057 1076 1128 1144 1170 1188 1213 1220 1230 1236 1273 1283 1317 1324 1346 1363 1367 1375 1381 1385 1416 1441 1447 1448 1449 1459 2641 2690 2788 2887 2928 2937 2941 2957 2998 2999 3010 3013 3019 3041 3103 3129 3141 3149", "structure_Å": "Ni1 0.00 0.00 3.11; C2 3.10 -2.78 3.76; H3 3.53 -1.77 3.82; H4 3.82 -3.41 3.21; H5 3.00 -3.17 4.78; C6 1.75 -2.78 3.04; H7 1.38 -3.81 2.94; H8 1.90 -2.45 1.98; C9 0.68 -1.95 3.68; C10 -0.72 -1.95 3.29; H11 -1.15 -2.59 2.52; C12 -1.44 -1.10 4.18; H13 -2.51 -0.91 4.16; C14 -0.49 -0.53 5.09; H15 -0.72 0.18 5.88; C16 0.81 -1.08 4.79; H17 1.73 -0.84 5.32; C18 3.90 4.27 3.67; H19 4.48 4.28 2.74; H20 4.37 3.55 4.36; H21 3.97 5.27 4.12; C22 2.43 3.91 3.41; H23 2.02 4.65 2.68; H24 1.82 4.02 4.32; C25 2.19 2.57 2.81; C26 0.93 1.97 2.71; H27 0.01 2.52 2.94; C28 1.04 0.83 1.80; H29 0.40 0.86 0.89; C30 2.51 0.52 1.64; H31 2.82 -0.12 2.49; C32 3.13 1.92 1.88; H33 4.20 1.97 2.10; Si(s) 2.79 -0.52 0.05; Si(s) 2.77 2.81 0.06"}}, "notes": ["Ni(EtCp)2* is taken as it lands from the gas, with no full bond from its Ni to the slab. A form with one may be much lower, and may be the one in which it lands on another face.", "Whatever has over nine atoms other than H is in a wider cell than the rest. Each energy is taken against its own cell's clean slab."], "run_times": ["a search for a fragment's poses with the learned potential PET-MAD (153 atoms): 1,243 s on 16 vCPUs (AMD EPYC).", "a search for a step's saddles with the learned potential PET-MAD (153 atoms): 4,331 s on 16 vCPUs (AMD EPYC).", "rev-vdW-DF2 search for a saddle and its ends in our DFT code, with the learned potential PET-MAD choosing the steps, 2 runs (153 atoms): 2,348 to 18,811 s each on 16 vCPUs (AMD EPYC, Intel Xeon).", "rev-vdW-DF2 relaxation of a slab in our DFT code (120 atoms): 128 s on 16 vCPUs (Intel Xeon).", "rev-vdW-DF2 single point on a slab in our DFT code, with a search for lower electronic states, 2 runs (120 atoms): 47 to 2,034 s each on 16 vCPUs (AMD EPYC, Intel Xeon).", "r²SCAN+rVV10 single point on a slab in our DFT code, with a search for lower electronic states, 2 runs (120 to 153 atoms): 423 to 1,125 s each on 16 vCPUs (Intel Xeon).", "optB88-vdW single point on a slab in our DFT code, with a search for lower electronic states, 2 runs (120 to 153 atoms): 114 to 124 s each on 16 vCPUs (AMD EPYC).", "RPBE single point on a slab in our DFT code, with a search for lower electronic states, 2 runs (120 to 153 atoms): 61 to 300 s each on 16 vCPUs (AMD EPYC, Intel Xeon).", "searches for saddles and their ends with a learned potential, and not DFT (153 atoms): 36 s on one shared H100.", "rev-vdW-DF2 single point on a slab in our DFT code, with a search for lower electronic states (153 atoms): 621 s on 32 vCPUs (AMD EPYC).", "rev-vdW-DF2 force constants of an adsorbate by finite differences in our DFT code, 6 runs (153 atoms): 2,202 to 3,965 s each on 16 vCPUs (AMD EPYC, Intel Xeon)."]}